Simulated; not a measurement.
{"material": "amorphous Si₅₃Al₄₇ oxynitride with 25% N", "family": "silicate glasses and oxynitrides", "design": {"base": "Si", "second": "Al", "second_percent": 47, "third": null, "third_percent": 0, "fourth": null, "fourth_percent": 0, "nitrogen": 25}, "nominal_atomic_percent": {"Al": 18.3, "N": 15.27, "O": 45.8, "Si": 20.63}, "method": "One cell of this glass, which learned potentials quenched from the melt and DFT then relaxed. One cell's values scatter about the glass's. Springs kept the hot anions from pairing. So fast a quench leaves more disorder than a real glass has, and the composition may really crystallise or unmix. VASP then calculated the cells in r²SCAN+rVV10 at one k-point, without spin. A cell counts as relaxed if no force is over 0.15 eV/Å. A learned potential proposes how the ions follow a strain or a field, and directions in which it slides are pinned. That can leave one cell's modulus a fifth too high. The moduli are Voigt's averages, an upper bound. Neighbours are counted within 1.32 times the cation's usual distance to its three nearest anions, and their means are over the cations. The mean bond length averages each kind of bond's median. The formation energy is from the elements' crystals and molecules, whose runs had their own cutoff and k-meshes, with no correction. The electrons' responses are plain r²SCAN's. The spectrum is of independent electrons on a finer mesh, with the empty bands raised by HSE06's shift. Tauc's line is fitted where α is 30,000 to 200,000 per cm, and no gap is given where it ends well below the cells' lowest transitions. The index is at 633 nm, from ε∞ in a finite field, with that spectrum's dispersion.", "check_against_measurements": {"summary": "Against measurements on dense films and bulk glasses of oxides and oxynitrides, this method's mean error, and its root-mean-square error in a change, were: density 1% low and 5% (45 cases); Young's modulus 18% low and 21% (29 cases); index 1% high and 3% (34 cases); dielectric constant κ 3% low and 37% (76 cases); Tauc gap 13% low and 23% (31 cases, and 1 with no value). Over amorphous materials of all sorts, they were 1% high and 2% for 50 bond lengths, and 1% high and 13% for 53 coordination numbers. No formation energy or thermal conductivity was compared.", "properties": {"density": {"bar": "met", "least_change_taken_as_resolved": "12%"}, "Young's modulus": {"bar": "missed, with an error in a change of 21% (23% among films), against a bar of 11% and 64% for predicting no change", "least_change_taken_as_resolved": "26%"}, "refractive index": {"bar": "missed, with an error in a change of 4.1% among films, against a bar of 3.5% and 19% for predicting no change", "least_change_taken_as_resolved": "7%"}, "dielectric constant κ": {"bar": "missed, with an error in a change of 37% (45% among films), against a bar of 15% and 90% for predicting no change", "least_change_taken_as_resolved": "45%"}, "Tauc gap": {"bar": "missed, with an error in a change of 23%, against a bar of 9% and 39% for predicting no change", "least_change_taken_as_resolved": "26%"}, "mean bond length": {"bar": "missed, with an error in a change of 2.7% among films, against a bar of 2% and 22% for predicting no change", "least_change_taken_as_resolved": "4%"}, "mean coordination number": {"bar": "missed, with an error in a change of 13% (15% among films), against a bar of 10% and 69% for predicting no change", "least_change_taken_as_resolved": "17%"}}}, "atoms_in_the_cell": {"Al": 18, "N": 16, "O": 47, "Si": 22}, "density_g_per_cm3": 2.701, "youngs_modulus_gpa": 130.721, "mean_coordination": 4.15, "mean_bond_length_angstrom": 1.741, "formation_energy_ev_per_atom": -2.513, "static_dielectric_constant": 6.201, "refractive_index": 1.666, "tauc_gap_ev": 5.664, "bulk_modulus_gpa": 83.229, "shear_modulus_gpa": 52.785, "electronic_dielectric_constant": 2.731, "hse06_gap_between_levels_at_gamma_ev": 5.158, "failures": [], "structure_from_the_learned_potential": {"cubic_cell_side_angstrom": 10.88, "positions_angstrom": {"Al": [[9.457, 9.07, 4.898], [9.112, 8.674, 8.14], [10.853, 3.98, 7.096], [5.912, 3.764, 9.6], [9.806, 0.824, 6.98], [6.792, 7.449, 4.054], [9.222, 3.982, 3.299], [5.307, 5.143, 6.919], [2.847, 5.074, 8.843], [8.588, 10.093, 0.218], [6.074, 1.003, 10.813], [0.993, 3.988, 3.841], [3.638, 10.327, 10.359], [2.235, 4.977, 6.141], [4.712, 10.129, 6.988], [10.429, 1.051, 4.08], [8.938, 1.894, 9.788], [6.842, 1.074, 7.81]], "N": [[4.677, 2.284, 4.023], [6.507, 1.799, 6.166], [6.324, 10.193, 7.786], [7.766, 3.539, 4.244], [6.281, 5.128, 8.473], [2.795, 9.076, 3.704], [2.424, 5.515, 10.603], [0.079, 8.33, 4.176], [0.901, 0.15, 7.678], [2.305, 1.949, 8.611], [6.813, 5.89, 5.787], [10.413, 5.44, 3.608], [9.655, 9.792, 6.625], [7.197, 0.887, 3.632], [3.876, 0.871, 6.484], [1.16, 4.399, 2.003]], "O": [[5.612, 1.388, 1.555], [6.676, 4.037, 0.302], [2.3, 2.837, 0.217], [1.162, 9.59, 1.705], [0.839, 3.716, 5.597], [2.773, 4.336, 4.354], [4.222, 1.17, 10.347], [8.179, 7.076, 7.887], [7.756, 8.943, 4.243], [10.219, 9.783, 10.784], [7.518, 6.054, 3.298], [6.328, 2.06, 9.252], [4.584, 3.609, 6.386], [3.501, 10.176, 8.406], [5.264, 7.912, 3.502], [3.788, 4.06, 1.929], [1.864, 10.74, 10.312], [1.178, 6.287, 5.604], [3.609, 5.688, 7.281], [7.79, 9.701, 1.711], [9.333, 7.05, 5.574], [5.273, 4.89, 3.93], [6.054, 7.742, 9.245], [10.614, 1.489, 10.088], [4.099, 3.718, 9.441], [8.562, 1.095, 8.204], [8.016, 6.119, 10.374], [1.432, 4.666, 7.853], [1.631, 9.084, 6.19], [0.035, 6.57, 0.806], [0.911, 0.104, 4.552], [7.948, 0.851, 10.849], [9.318, 4.812, 6.909], [2.398, 7.255, 1.761], [5.689, 10.129, 10.385], [9.186, 4.615, 1.512], [8.092, 9.227, 9.543], [3.678, 9.448, 1.0], [4.984, 10.507, 3.542], [8.911, 3.621, 9.956], [10.821, 8.334, 8.295], [9.209, 1.518, 5.434], [10.641, 2.35, 7.709], [10.486, 2.684, 3.415], [1.52, 8.213, 10.37], [9.46, 10.521, 3.627], [4.639, 8.969, 5.749]], "Si": [[1.631, 6.872, 0.373], [0.442, 9.433, 7.231], [3.255, 2.368, 9.918], [0.898, 9.64, 0.097], [4.424, 9.115, 4.168], [8.177, 4.593, 0.11], [7.634, 1.951, 4.919], [10.724, 5.405, 1.878], [4.112, 3.853, 3.507], [8.398, 6.054, 6.531], [2.464, 4.271, 0.969], [2.676, 0.574, 7.648], [6.447, 9.331, 9.196], [1.377, 9.393, 4.573], [2.595, 8.861, 2.027], [0.694, 1.468, 8.838], [7.902, 10.3, 3.177], [5.526, 1.08, 3.101], [4.833, 2.123, 5.787], [10.825, 6.736, 4.708], [6.838, 4.949, 4.287], [7.052, 6.457, 9.093]]}}, "structure_relaxed_by_dft": {"cubic_cell_side_angstrom": 10.853, "positions_angstrom": {"Al": [[9.425, 9.039, 4.915], [9.096, 8.64, 8.143], [10.806, 3.962, 7.086], [5.895, 3.757, 9.566], [9.788, 0.812, 6.974], [6.776, 7.426, 4.039], [9.192, 3.975, 3.276], [5.282, 5.136, 6.887], [2.832, 5.067, 8.807], [8.56, 10.061, 0.224], [6.06, 1.006, 10.788], [0.983, 3.987, 3.819], [3.638, 10.312, 10.332], [2.208, 4.961, 6.118], [4.7, 10.074, 6.979], [10.41, 1.058, 4.071], [8.919, 1.891, 9.771], [6.829, 1.062, 7.793]], "N": [[4.661, 2.269, 4.012], [6.496, 1.777, 6.149], [6.32, 10.15, 7.758], [7.75, 3.534, 4.241], [6.272, 5.115, 8.433], [2.794, 9.059, 3.701], [2.424, 5.511, 10.562], [0.077, 8.326, 4.173], [0.904, 0.124, 7.695], [2.31, 1.949, 8.574], [6.784, 5.895, 5.755], [10.378, 5.44, 3.581], [9.634, 9.761, 6.638], [7.195, 0.895, 3.613], [3.872, 0.842, 6.467], [1.162, 4.407, 1.988]], "O": [[5.586, 1.371, 1.553], [6.647, 4.038, 0.299], [2.286, 2.833, 0.205], [1.152, 9.576, 1.706], [0.813, 3.718, 5.578], [2.76, 4.311, 4.342], [4.223, 1.178, 10.31], [8.139, 7.072, 7.859], [7.729, 8.921, 4.25], [10.193, 9.782, 10.73], [7.504, 6.036, 3.274], [6.32, 2.056, 9.226], [4.585, 3.59, 6.373], [3.496, 10.135, 8.403], [5.246, 7.871, 3.48], [3.786, 4.034, 1.911], [1.864, 10.752, 10.302], [1.18, 6.282, 5.575], [3.588, 5.681, 7.245], [7.776, 9.652, 1.717], [9.3, 7.037, 5.552], [5.255, 4.873, 3.908], [6.015, 7.718, 9.231], [10.597, 1.524, 10.093], [4.088, 3.728, 9.413], [8.546, 1.077, 8.201], [7.997, 6.125, 10.345], [1.409, 4.66, 7.834], [1.643, 9.064, 6.185], [0.031, 6.567, 0.778], [0.917, 0.118, 4.565], [7.929, 0.851, 10.837], [9.273, 4.799, 6.9], [2.386, 7.245, 1.755], [5.674, 10.106, 10.363], [9.159, 4.608, 1.494], [8.067, 9.188, 9.535], [3.676, 9.445, 1.004], [5.007, 10.465, 3.578], [8.872, 3.62, 9.91], [10.799, 8.258, 8.272], [9.194, 1.51, 5.424], [10.626, 2.326, 7.69], [10.456, 2.678, 3.386], [1.534, 8.222, 10.335], [9.447, 10.493, 3.627], [4.624, 8.896, 5.756]], "Si": [[1.634, 6.868, 0.354], [0.45, 9.386, 7.231], [3.249, 2.371, 9.882], [0.899, 9.641, 0.096], [4.419, 9.069, 4.173], [8.152, 4.595, 0.102], [7.624, 1.948, 4.909], [10.695, 5.405, 1.857], [4.097, 3.83, 3.491], [8.358, 6.044, 6.508], [2.46, 4.267, 0.957], [2.669, 0.564, 7.628], [6.425, 9.301, 9.175], [1.378, 9.378, 4.568], [2.592, 8.85, 2.028], [0.706, 1.46, 8.842], [7.89, 10.271, 3.178], [5.517, 1.068, 3.1], [4.824, 2.1, 5.774], [10.796, 6.729, 4.682], [6.815, 4.935, 4.267], [7.023, 6.445, 9.066]]}}, "run_times": ["melt and quench on the learned potential PET-MAD-S 1.6 (with VASP's single points, to correct its pressure), 6 runs (100 to 103 atoms): 3,246 to 6,123 s each on 4 vCPUs (AMD EPYC, Intel Xeon).", "r²SCAN+rVV10 relaxation in VASP, 6 runs (100 to 103 atoms): 180 to 487 s each on 16 vCPUs (AMD EPYC, Intel Xeon).", "r²SCAN response to a field in VASP, 4 runs (100 to 103 atoms): 414 to 1,197 s each on 16 vCPUs (AMD EPYC, Intel Xeon).", "r²SCAN+rVV10 force constants in VASP, 4 runs (100 to 103 atoms): 332 to 675 s each on 16 vCPUs (AMD EPYC, Intel Xeon).", "r²SCAN+rVV10 elastic constants in VASP, 6 runs (100 to 103 atoms): 463 to 1,079 s each on 16 vCPUs (AMD EPYC, Intel Xeon).", "HSE06 levels in VASP, 4 runs (100 to 103 atoms): 108 to 155 s each on 16 vCPUs (AMD EPYC).", "r²SCAN optical spectrum in VASP, 4 runs (100 to 103 atoms): 335 to 557 s each on 16 vCPUs (AMD EPYC)."]}